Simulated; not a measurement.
{"formula": "Eu5Sn3H", "space_group": "I4/mcm", "property": "Bader charges", "method": {"name": "r²SCAN, with Bader's analysis of the density", "program": "our DFT code", "known_error": "In our tests on over 100 crystals, our DFT code's and VASP's mean charges of an element differed by 0.01 e in the median, and by about 0.3 e at most, in perchlorates, where our DFT code's match a calculation with all the electrons."}, "notes": ["Sites are numbered by element in the order of the structure's list, and are given only where an element's atoms differ by 0.05 e or more.", "A Bader charge is not an oxidation state: in a salt it's usually smaller, and in an alloy it also counts how the atoms share the space.", "Our own script averages the atoms' charges, and gives any maximum of the density on a bond between two like atoms of a non-metal or metalloid to those atoms.", "Electrons between the atoms, as in an electride, count as an atom's unless the density has a maximum there.", "The values leave out spin–orbit coupling.", "The remaining notes are on the crystal's structure and ground state.", "r²SCAN can make the volume of a compound of divalent Eu 5% too small.", "r²SCAN can choose the wrong magnetic order in a metal."], "caution": "The crystal's structure or ground state is in some doubt; see the notes after the results.", "structure": {"cell": {"a": 8.41, "c": 15.192}, "sites": [["Eu", "4c", 0, 0, 0], ["Eu", "16l", 0.1644, 0.6644, 0.1519], ["Sn", "4a", 0, 0, 0.25], ["Sn", "8h", 0.3766, 0.8766, 0], ["H", "4b", 0, 0.5, 0.25]], "relaxed_in": "r²SCAN", "starting_structure": "a calculated one from the Materials Project"}, "values": {"mean_charges_e": {"Eu": 1.24, "Sn": -1.8, "H": -0.78}, "charges_of_unlike_sites_e": {"Sn1": -2.17, "Sn2": -1.62}, "mean_basin_volumes_Å3": {"Eu": 23.7, "Sn": 46.0, "H": 12.2}}, "ground_state": {"method": "r²SCAN", "program": "our DFT code", "energy_above_hull_meV_per_atom": 0, "magnetic_order": "antiferromagnetic"}, "notes_on_the_results": {"notes": ["The remaining notes are on the crystal's structure and ground state.", "In its magnetic order, a distortion shifts atoms by up to 0.06 Å, which is averaged out in the structure that is given.", "r²SCAN puts europium's filled 4f states too high, which often closes a gap. In that functional the crystal's electrons nearly fill whole bands, so the real one may well be a semiconductor.", "Spin–orbit coupling takes the ground state's density of states at the Fermi level from 1.14 to 2.15 per eV per atom. So large a change may come from a sharp peak, and is then unreliable."]}, "run_times": {"this_property": ["Our DFT code, r²SCAN single point with Bader charges (36 atoms, 100 k-points, spin-polarised): 5.2 min on 16 vCPUs (AMD EPYC)."]}}